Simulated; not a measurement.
{"stack_from_the_bottom_up": "Ru(0001) | about 12 N atoms per nm² | Ru(0001)", "subject": "The electrical resistance and the adhesion of a join that holds foreign atoms, such as an etch, a precursor or the air leaves, as at the floor of a via in a chip's wiring.", "series": ["Conductors on both sides of about 12 N atoms per nm² (what changes is the conductor)", "N between two crystals of Ru(0001) (what changes is its amount)", "About 12 foreign atoms per nm² between two crystals of Ru(0001) (what changes is their element)"], "method": {"structure": "Plane-wave PAW r²SCAN in our DFT code, at 0 K, with a smooth cutoff centred on 510 eV and no spin–orbit coupling. The slab has 97 atoms and 57 Å², with vacuum beyond it and a dipole correction. Its crystals share one plane lattice, at which each bulk was relaxed along the normal. Each lead's outer planes keep that bulk's spacing, and the upper ones move as one block. The rest was relaxed with 12 k-points in the plane and 0.2 eV of Gaussian smearing, without spin.", "search": "The learned potentials PET-MAD-XS and PET-MAD proposed forms, in 900 relaxations and short anneals. Those varied each crystal's translation and twin, the foreign atoms' places, and the number of each lead's atoms at its face (by whole formula units), which come from or go to its bulk. 4 of 4 independent searches ended within 0.01 J/m² of PET-MAD's lowest. r²SCAN relaxed 13 forms, and the lowest that kept both leads' crystals whole is given. The faces, their orientation and the repeat were chosen, and the foreign atoms were kept at the join and from forming a gas's molecules, so their loss wasn't tried.", "resistance": "Landauer transmission at zero bias between two semi-infinite perfect crystals, from plane-wave PAW DFT in our DFT code, in r²SCAN, PBEsol and LAK (the meta-GGA of Lebeda, Aschebrock and Kümmel), all on one structure. The junction's potential comes from a slab of 196 atoms, with about 15 Å or more of each crystal, k-points that span 38 Å or more, a Gaussian smearing of 0.1 eV and no search for lower electronic states. Each crystal's potential comes from a bulk run of its own. The plane waves fade out smoothly around 510 eV in r²SCAN, 480 eV in PBEsol and 570 eV in LAK. The conductance per area, G, is averaged over the electrons' energies at 300 K, with the atoms at rest, and is summed over 100 inequivalent k-points in r²SCAN, on a fixed mesh of 14×14. With G₁ and G₂ the perfect crystals' ballistic conductances, the specific resistance is 1/G − (1/G₁ + 1/G₂)/2, a formula that takes the arriving electrons' directions to be randomised. 1 fΩ m² is 10⁻¹⁵ Ω m².", "adhesion": "The work of separation is the least that was found for a cut at the join, with the foreign atoms free to take any place on either face, so a fast crack may need more. The leads' atoms only relax after each such move, though that can rebuild a face. None comes from or goes to the bulk on parting, so the faces keep any vacancies of the join. The potentials relaxed 878 partings, and r²SCAN their best 6. Those came from two independent searches, whose works agreed within 0.01 J/m². They tried other places for the foreign atoms only in cuts that ran among them or within about a plane of the nearest, though then from any depth, and only relaxed the other cuts. Each half keeps the stack's plane lattice, and was shaken and relaxed by r²SCAN, with no other search for reconstructions. The energies are single points with 28 k-points and 0.15 eV of smearing, extrapolated to none, each with a search for lower electronic states, which tries other magnetic orders in r²SCAN only. PBEsol and RPBE use r²SCAN's structures, scaled evenly to their own mean volume of the two leads."}, "checks_and_errors": {"resistance": "This method missed its lab check. On sharp joins of 27 pairs of elemental metals, the main method differed from the resistances measured in cold, mostly sputtered multilayers by a factor of 1.8 on average, with 16 too high, and several off by over threefold. A magnet counted by a quarter of the sum of its two spins' resistances. Without the 4 pairs that mix most in those samples the mean factor was 1.6. Where two pairs' measurements differ by over 75%, it ordered them rightly 83% of the time. Through a layer of h-BN it was many orders of magnitude under the one measurement, whose transferred sheet may not have been in clean contact. We found no usable measurement for a conducting liner, a residue or a compound's join. As a second code, SIESTA with TBtrans repeated 88 of our smaller junctions in PBEsol, on the same structures and by the same formula. Of those, 53 had a liner or residue, and 81 were drawn at random. It gave no result on 2 more. It hadn't finished 2 more. Our DFT code's whole resistance differed from SIESTA's by a median 1.9%, and by at most 17%.", "adhesion": "Works of adhesion missed our lab check, on 12 similar pairs, nearly all with Cu. Clean cells at 0 K differed from the measurements, most of which were made hot, by 99% of their size on average (10 too high).", "our_tests_of_these_stacks": "In 12 stacks, longer leads with refined k-points moved the resistance by under 4%, but by 9% through graphene. In eight, denser k-points moved the work by under 1%. The structure is far less sure. Nearly tied forms have differed twofold in resistance. In ten such joins a repeat of 1.6 to 2 times the area, with nearly the same amount, changed the resistance by a median 11% and by up to 33%. It changed the work by a median 11% and by up to 43%, except that the weakest join's doubled. Those changes include any misses of the searches. In 12 drawn at random, a search of twice the effort from another seed ended over 0.01 J/m² lower twice and higher twice, by up to 0.09 J/m² (about 4% of a typical work). ", "limits": "A join with foreign atoms is in the lowest form that was found with the conductors' faces free to rearrange, and not as a process would leave it. Leads of one conductor are aligned or twinned, so their clean join has no ordinary grain boundary and little or no resistance, whereas two conductors' has its own. The repeat is too small for wide islands. Semilocal functionals can make an oxide or a halide conduct too well."}, "layers_in_r²SCAN": {"lower Ru": {"crystal": "hcp", "surface_cells": 9, "principal_strains_in_the_plane_percent": [0.0, 0.0], "strain_along_the_normal_percent": 0.0}, "N": {"atoms": {"N": 7}, "atoms_per_nm2": 12.3, "range_of_their_heights_A": 0.74}, "upper Ru": {"crystal": "hcp", "surface_cells": 9, "principal_strains_in_the_plane_percent": [0.0, 0.0], "strain_along_the_normal_percent": 0.0, "least_angle_between_its_closest_rows_and_those_of_the_crystal_below_deg": 0}, "the_conductor's_atoms_at_the_join_beyond_two_perfect_faces": 0}, "resistance": {"by_method": {"r²SCAN": {"specific_resistance_fOhm_m2": 1.12, "conductance_per_fOhm_m2": 0.5857, "perfect_crystal's_ballistic_conductance_per_fOhm_m2": 1.7, "percent_of_channels_reflected": 65.5, "change_in_the_resistance_on_every_other_k_point_percent": -0.6}, "PBEsol": {"specific_resistance_fOhm_m2": 1.08, "conductance_per_fOhm_m2": 0.5988, "perfect_crystal's_ballistic_conductance_per_fOhm_m2": 1.69, "percent_of_channels_reflected": 64.6, "change_in_the_resistance_on_every_other_k_point_percent": -0.5}, "LAK": {"specific_resistance_fOhm_m2": 1.17, "conductance_per_fOhm_m2": 0.5685, "perfect_crystal's_ballistic_conductance_per_fOhm_m2": 1.71, "percent_of_channels_reflected": 66.7, "change_in_the_resistance_on_every_other_k_point_percent": -0.7}}, "range_across_methods_as_percent_of_their_mean": 8.5, "what_it_adds_to_a_via_of_10_by_10_nm_in_r²SCAN_ohm": 11.2}, "adhesion": {"the weakest cut": {"work_of_separation_J_m2": {"r²SCAN": 2.47, "PBEsol": 2.62, "RPBE": 1.54}, "N_atoms_on_each_half": {"lower": 3, "upper": 4}, "outer_layers_of_each_relaxed_half_ending_at_its_face": {"lower": "9 Ru / 9 Ru / 3 N", "upper": "9 Ru / 9 Ru / 4 N"}, "work_functions_of_the_parted_faces_in_r²SCAN_eV": {"lower half": 5.41, "upper half": 5.78}}}, "other_low_forms": [{"r²SCAN_energy_over_the_given_form_J_m2": 0.145, "r²SCAN_specific_resistance_fOhm_m2": 1.12}], "with_copper_for_comparison": {"Cu(111) | about 12 N atoms per nm² | Cu(111)": {"specific_resistance_fOhm_m2": {"r²SCAN": 3.41, "PBEsol": 3.18, "LAK": 3.6}, "work_of_separation_J_m2": {"r²SCAN": 1.8, "PBEsol": 1.77, "RPBE": 1.11}, "notes": ["On parting, 14 Cu of the leads moved by over 1 Å (up to 3.0), and the work includes whatever that rebuilding gains."]}}, "bonds_and_charges_in_r²SCAN": {"N": {"its_atoms": {"N": {"atoms": 7, "mean_bader_charge_e": -1.01}}, "their_neighbours": {"N-N": {"shortest_A": 2.84}, "N-Ru": {"shortest_A": 1.97, "within_2.59_A": {"for_each_atom": 4.3, "mean_A": 2.01}}}, "the_leads'_atoms_that_it_touches_beyond_that_range": {"Ru": {"atoms": 18, "mean_bader_charge_e": 0.38}}}, "the leads' deeper relaxed planes": {"lower Ru": {"Ru": {"atoms": 18, "mean_bader_charge_e": 0.0}}, "upper Ru": {"Ru": {"atoms": 18, "mean_bader_charge_e": 0.0}}}, "net_bader_charge_e_per_nm2": {"N": -12.4}}, "notes": ["From the bottom up, the repeat's layers of atoms around the N are 9 Ru / 9 Ru / 7 N (over 0.7 Å) / 9 Ru / 9 Ru, with 2.1, 1.6, 1.6 and 2.1 Å between their mean heights. One plane there is crossed by no bond of under 3.04 Å between the leads' atoms."], "structure": {"about": "The relaxed slab. Its first 18 atoms and its next 18 are perfect crystal, which the lower and the upper lead continue.", "cell_A": [[8.113, 0.0, 0.0], [-4.0565, 7.0261, 0.0], [0.0, 0.0, 34.0]], "atoms_A": [["Ru", 0.0, 0.0, 8.631], ["Ru", -1.352, 2.342, 8.631], ["Ru", -2.704, 4.684, 8.631], ["Ru", 2.704, 0.0, 8.631], ["Ru", 1.352, 2.342, 8.631], ["Ru", 0.0, 4.684, 8.631], ["Ru", 5.409, 0.0, 8.631], ["Ru", 4.057, 2.342, 8.631], ["Ru", 2.704, 4.684, 8.631], ["Ru", -2.704, 6.245, 6.5], ["Ru", 0.0, 1.561, 6.5], ["Ru", -1.352, 3.903, 6.5], ["Ru", 0.0, 6.245, 6.5], ["Ru", 2.704, 1.561, 6.5], ["Ru", 1.352, 3.903, 6.5], ["Ru", 2.704, 6.245, 6.5], ["Ru", 5.409, 1.561, 6.5], ["Ru", 4.057, 3.903, 6.5], ["Ru", -0.001, 6.24, 24.517], ["Ru", 2.704, 1.556, 24.517], ["Ru", 1.352, 3.898, 24.517], ["Ru", 2.704, 6.24, 24.517], ["Ru", 5.408, 1.556, 24.517], ["Ru", 4.056, 3.898, 24.517], ["Ru", -2.705, 6.24, 24.517], ["Ru", -0.001, 1.556, 24.517], ["Ru", -1.353, 3.898, 24.517], ["Ru", 2.704, -0.005, 26.648], ["Ru", 1.352, 2.337, 26.648], ["Ru", -0.001, 4.679, 26.648], ["Ru", 5.408, -0.005, 26.648], ["Ru", 4.056, 2.337, 26.648], ["Ru", 2.704, 4.679, 26.648], ["Ru", -0.001, -0.005, 26.648], ["Ru", -1.353, 2.337, 26.648], ["Ru", -2.705, 4.679, 26.648], ["Ru", -2.705, 6.188, 15.096], ["Ru", -0.05, 1.588, 15.094], ["Ru", -1.382, 3.886, 14.97], ["Ru", 0.073, 6.201, 15.006], ["Ru", 2.753, 1.588, 15.094], ["Ru", 1.352, 3.986, 15.005], ["Ru", 2.63, 6.201, 15.007], ["Ru", 5.408, 1.593, 14.97], ["Ru", 4.085, 3.886, 14.97], ["Ru", 0.021, 0.011, 12.895], ["Ru", -1.338, 2.333, 12.895], ["Ru", -2.705, 4.701, 12.895], ["Ru", 2.683, 0.011, 12.895], ["Ru", 1.352, 2.316, 12.894], ["Ru", -0.009, 4.678, 12.894], ["Ru", 5.408, 0.009, 12.894], ["Ru", 4.041, 2.334, 12.895], ["Ru", 2.712, 4.678, 12.894], ["Ru", -2.705, 6.24, 10.738], ["Ru", -0.004, 1.563, 10.737], ["Ru", -1.356, 3.901, 10.734], ["Ru", -0.001, 6.245, 10.774], ["Ru", 2.708, 1.563, 10.737], ["Ru", 1.352, 3.902, 10.774], ["Ru", 2.705, 6.245, 10.774], ["Ru", 5.408, 1.565, 10.734], ["Ru", 4.059, 3.901, 10.734], ["Ru", 2.675, 0.012, 18.178], ["Ru", 1.352, 2.306, 18.178], ["Ru", 0.073, 4.723, 18.142], ["Ru", 1.352, 6.938, 18.143], ["Ru", 4.007, 2.31, 18.053], ["Ru", 2.63, 4.723, 18.141], ["Ru", 0.028, 0.012, 18.178], ["Ru", -1.304, 2.31, 18.053], ["Ru", -2.705, 4.736, 18.052], ["Ru", -0.009, 6.246, 20.254], ["Ru", 2.719, 1.565, 20.253], ["Ru", 1.352, 3.889, 20.254], ["Ru", 2.712, 6.246, 20.254], ["Ru", 5.408, 1.582, 20.254], ["Ru", 4.077, 3.887, 20.253], ["Ru", -2.705, 6.224, 20.253], ["Ru", -0.016, 1.565, 20.253], ["Ru", -1.374, 3.887, 20.253], ["Ru", 2.701, -0.003, 22.414], ["Ru", 1.352, 2.333, 22.414], ["Ru", -0.001, 4.679, 22.374], ["Ru", 5.408, -0.004, 22.374], ["Ru", 4.052, 2.335, 22.411], ["Ru", 2.704, 4.679, 22.374], ["Ru", 0.002, -0.003, 22.414], ["Ru", -1.349, 2.335, 22.411], ["Ru", -2.705, 4.684, 22.41], ["N", 1.352, 2.416, 16.203], ["N", 5.408, 1.481, 16.945], ["N", -1.286, 6.988, 16.204], ["N", 1.35, 5.463, 16.574], ["N", 3.99, 3.936, 16.944], ["N", -1.287, 3.936, 16.944], ["N", 3.99, 6.988, 16.204]]}, "run_times": ["r²SCAN relaxation of a bulk crystal, in our DFT code (2 atoms): 8 s on 8 vCPUs (AMD EPYC).", "r²SCAN relaxation of the bulk crystals on their common plane lattice, in our DFT code (2 atoms): 16 s on 8 vCPUs (AMD EPYC).", "search for the stack's forms with the learned potentials PET-MAD-XS and PET-MAD, 4 runs (97 atoms): 826 to 1,568 s each on 16 vCPUs (AMD EPYC).", "r²SCAN relaxation of the stack, in our DFT code, 5 runs (97 atoms): 15 to 25 s each on one H200.", "r²SCAN relaxation of the stack, in our DFT code, 8 runs (96 to 97 atoms): 138 to 365 s each on 16 vCPUs (AMD EPYC).", "r²SCAN single point of a strained bulk crystal, in our DFT code (2 atoms): 19 s on 8 vCPUs (AMD EPYC).", "r²SCAN single point, in our DFT code, 4 runs (48 to 97 atoms): 44 to 49 s each on one H200.", "search for the weakest cut with the learned potentials PET-MAD-XS and PET-MAD, 2 runs (97 atoms): 199 to 213 s each on 16 vCPUs (AMD EPYC).", "r²SCAN relaxation of one of the parted halves, in our DFT code, 11 runs (47 to 50 atoms): 8 to 12 s each on one H200.", "r²SCAN relaxation of one of the parted halves, in our DFT code (47 atoms): 11 s on one H100.", "PBEsol relaxation of a bulk crystal, in our DFT code (2 atoms): 10 s on 8 vCPUs (AMD EPYC).", "PBEsol single point, in our DFT code, 3 runs (48 to 97 atoms): 15 to 27 s each on one H200.", "RPBE relaxation of a bulk crystal, in our DFT code (2 atoms): 10 s on 8 vCPUs (AMD EPYC).", "RPBE single point, in our DFT code, 3 runs (48 to 97 atoms): 14 to 28 s each on one H200.", "r²SCAN transmission in our DFT code, 2 runs (196 atoms): 95 to 96 s each on one H200.", "PBEsol transmission in our DFT code (196 atoms): 94 s on one H200.", "LAK transmission in our DFT code (196 atoms): 110 s on one H200."]}